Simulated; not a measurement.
{"material": "amorphous SiO₂/largely crystalline HfO₂ with an oxide layer of 75% V and 25% Sn", "family": "dipole layers between amorphous silica and largely crystalline hafnia", "design": {"dopant": "Sn", "codopant": "V", "share": 75}, "added_cations_1e14_per_cm2": {"Sn": 1.81, "V": 5.44}, "method": "Learned potentials made this structure. NEP89 quenched the two films, and PET-MAD relaxed them, and then, with every mass set to 25 u, melted the middle of the stack at 5000 K, held it at 3200 K for 4.5 ps, cooled it to 1400 K in 9 ps and then to 100 K, and relaxed it. r²SCAN at 500 eV (PAW, Γ point, dipole correction) then relaxed it for up to 12 steps, towards 0.12 eV/Å. Atoms tagged 0 stayed where the potentials put them, and those tagged 2 moved as one body. The undoped stacks' and crystalline oxides' values were calculated beforehand in the DFT code, with the same PAW files. A threshold shift is the vacuum step of a blank, which is the same stack with a layer of HfO₂, less this stack's.", "check_against_measurements": "This method missed its check: for six elements, differences between mean shifts were 0.32 V off, where 0.25 was allowed and predicting no change gives 0.44. That supports a large change's direction, and not its size. The other quantities are unchecked. No measured shift was compared for Sn. No measured shift was compared for V.", "limits": "There is no silicon channel, gate metal or fixed charge, and the layer was put at the interface by hand. The potentials have no explicit long-range electrostatics. PET-MAD's energies favour large dipoles more than r²SCAN's do, so it probably exaggerates differences between layers. The slab's free faces can set its gap. The melt's height is fixed by an assumed volume for each oxide, which the added thickness mostly repeats.", "note": "This is one small glass. Its step scatters from glass to glass by 0.6 to 1.2 V, depending on the layer, so only the mean of many is a prediction. A state's shares are as the DFT code divides it among the atoms, and another division would give other shares.", "zero_of_the_shifts": "The blank only adds HfO₂ to HfO₂, which should shift nothing, yet its vacuum step lies 0.26 ± 0.05 V from that of the stack with no layer, for an unknown cause. So the zero of these shifts is unsure by about that much, and those from the blank were mostly more negative than the measured ones. This layer's mean shift is negative from the blank and positive from the stack with no layer, so the calculation doesn't show which way it moves a threshold.", "threshold_shift_of_all_cells_V": {"mean": -0.144, "standard_error": 0.078, "cells": 119, "mean_from_the_stack_with_no_layer": 0.134}, "r2SCAN": {"vacuum_step_hafnia_less_silica_eV": -2.849, "slab_gap_eV": 1.449, "highest_filled_state_shares": {"O": 0.94, "Si": 0.05, "Hf": 0.0, "V": 0.01, "Sn": 0.0}, "lowest_empty_state_shares": {"O": 0.29, "Si": 0.0, "Hf": 0.02, "V": 0.67, "Sn": 0.02}, "threshold_shift_V": 1.264, "largest_force_left_eV_per_angstrom": 0.117, "dopants": {"Sn": {"effective_coordination_number": 4.69, "oxygen_bond_angstrom": 2.005, "share_of_its_oxygens_on_Si": 0.2, "share_of_its_oxygens_on_Hf": 0.7}, "V": {"effective_coordination_number": 3.91, "oxygen_bond_angstrom": 1.724, "share_of_its_oxygens_on_Si": 0.17, "share_of_its_oxygens_on_Hf": 0.57}}, "Si_O_Si_bridges": 44, "oxygens_on_one_Si": 9, "O_O_bonds": 0}, "structure_from_the_learned_potentials": {"cell_angstrom": [10.5, 10.5, 30.0], "elements": "O O Si O O O O Si O O O Si O O O Si O Si Si O O O O O O O Si O Si Si O O O Si O O Si O Si O Si O O O O Si O O Si O Si O O O O Si O O Si O O Si Si O O Si Si O Si Si O O O Hf O Hf O Hf Hf Hf Hf Hf O O O O O Hf O O O O O O O Hf O Hf O Hf O Hf O O Hf O Hf O Hf O O O Hf O O O O Hf O O O O O Hf O Hf Hf O O O Hf O Hf O O O O Hf O Hf O O O O V O O V O O Sn O V O O V O O O V O O O O O O V O O O Sn", "tags": "011101100111100111110100110110010101000001100110000011000111101100001101111222121222221211121211222122211122121111222122121211211211111122222121111111111111111111111111111", "positions_angstrom": [[8.967, 6.445, 8.243], [0.516, 8.42, 17.386], [1.077, 3.378, 12.03], [4.861, 6.927, 9.697], [9.405, 0.626, 8.129], [8.267, 5.993, 12.443], [9.078, 4.783, 10.263], [9.169, 3.607, 6.374], [5.308, 5.463, 5.416], [3.57, 7.065, 14.107], [7.852, 8.607, 12.366], [7.393, 7.205, 11.799], [3.903, 8.553, 11.708], [7.286, 8.563, 8.007], [1.901, 3.538, 7.656], [0.386, 0.393, 11.858], [8.265, 10.329, 10.308], [2.046, 4.343, 9.082], [9.602, 10.277, 9.452], [2.697, 9.536, 9.71], [4.008, 9.13, 7.496], [3.647, 4.671, 9.178], [6.119, 5.39, 7.848], [0.86, 5.498, 8.917], [3.706, 0.668, 11.467], [7.389, 0.121, 13.524], [3.455, 10.267, 8.492], [5.426, 2.597, 10.913], [2.93, 9.755, 11.304], [6.698, 5.622, 6.296], [3.082, 10.198, 5.334], [0.331, 0.448, 10.234], [2.336, 0.606, 7.668], [7.838, 10.178, 11.902], [7.866, 4.524, 5.949], [7.626, 3.464, 12.099], [9.377, 0.523, 6.502], [7.292, 7.122, 5.941], [1.704, 3.716, 6.054], [3.676, 7.601, 5.2], [1.979, 0.696, 6.073], [9.093, 7.473, 15.893], [5.832, 6.924, 12.08], [3.804, 6.419, 7.38], [4.608, 0.813, 9.014], [2.791, 8.09, 15.007], [6.242, 0.154, 11.375], [8.884, 2.026, 6.05], [8.414, 7.812, 8.918], [9.402, 3.874, 7.96], [4.685, 5.792, 8.571], [0.396, 0.261, 5.925], [1.645, 3.621, 10.519], [2.043, 3.901, 13.271], [2.661, 4.949, 5.491], [9.754, 5.168, 8.864], [0.123, 4.007, 5.692], [10.189, 4.12, 12.416], [6.038, 3.195, 12.295], [3.335, 6.01, 11.65], [7.653, 7.286, 10.218], [7.172, 8.71, 6.373], [8.768, 4.589, 11.82], [9.439, 0.099, 12.449], [8.358, 9.813, 6.004], [4.127, 9.036, 5.879], [3.829, 6.07, 5.798], [2.122, 2.226, 5.497], [4.447, 7.111, 11.254], [5.082, 1.014, 10.642], [5.762, 9.239, 5.707], [9.765, 8.696, 9.102], [4.81, 0.768, 18.954], [2.607, 5.509, 17.486], [10.146, 1.516, 18.517], [3.812, 9.491, 23.265], [0.31, 5.61, 24.745], [2.059, 1.654, 24.368], [5.673, 0.862, 20.661], [7.307, 4.247, 23.275], [5.451, 5.107, 20.382], [2.06, 6.907, 24.373], [9.05, 5.657, 22.793], [7.312, 8.055, 24.8], [9.048, 0.406, 22.782], [0.31, 8.052, 24.795], [2.13, 3.24, 17.472], [0.309, 4.244, 23.27], [0.635, 5.592, 16.71], [9.089, 9.549, 19.299], [6.678, 9.527, 20.961], [5.563, 8.376, 22.984], [0.324, 6.969, 20.887], [2.059, 5.656, 22.789], [6.777, 4.689, 18.707], [2.092, 0.422, 20.739], [7.307, 2.802, 24.797], [7.309, 9.493, 23.265], [9.056, 3.13, 22.981], [0.132, 8.382, 19.454], [9.059, 8.377, 22.981], [0.308, 9.492, 23.266], [7.304, 0.36, 24.739], [4.284, 7.015, 20.794], [9.283, 1.576, 16.647], [7.689, 2.288, 17.975], [9.055, 1.656, 24.367], [5.558, 3.13, 22.983], [0.744, 3.054, 19.384], [5.561, 5.659, 22.791], [3.66, 4.532, 21.179], [10.425, 2.755, 15.661], [9.243, 5.508, 20.631], [3.008, 4.804, 15.516], [3.811, 0.357, 24.738], [2.061, 3.127, 22.978], [0.31, 2.8, 24.79], [9.323, 0.621, 20.465], [5.557, 0.407, 22.779], [3.81, 8.051, 24.795], [7.38, 4.508, 21.144], [2.06, 8.377, 22.981], [1.527, 4.917, 19.139], [5.561, 6.906, 24.378], [8.584, 4.903, 16.702], [3.596, 5.234, 13.432], [5.558, 1.653, 24.368], [9.799, 10.275, 15.866], [0.401, 4.439, 21.18], [0.302, 0.359, 24.738], [4.062, 2.594, 18.356], [0.425, 1.753, 20.93], [2.177, 5.946, 20.716], [2.6, 2.1, 19.734], [0.322, 9.714, 21.166], [9.227, 3.83, 19.441], [7.306, 5.61, 24.755], [9.058, 6.907, 24.377], [3.806, 2.799, 24.797], [3.81, 4.243, 23.272], [2.057, 0.404, 22.785], [3.9, 10.035, 21.161], [3.81, 5.609, 24.747], [5.162, 8.511, 18.805], [9.533, 6.098, 17.05], [1.13, 8.096, 14.828], [1.554, 9.784, 12.163], [7.454, 3.273, 19.274], [5.416, 10.492, 15.377], [3.003, 0.004, 17.143], [1.79, 3.226, 15.41], [1.833, 9.611, 19.264], [3.716, 0.606, 15.706], [2.423, 7.121, 18.97], [7.626, 1.795, 15.56], [5.634, 8.11, 20.417], [9.407, 6.603, 18.808], [3.107, 7.547, 16.57], [4.452, 2.072, 16.483], [6.509, 1.035, 14.55], [7.59, 1.625, 20.55], [4.199, 4.762, 18.516], [5.288, 4.455, 12.923], [5.536, 2.954, 19.967], [3.222, 9.596, 14.777], [5.707, 2.12, 13.496], [10.35, 8.654, 15.884], [0.927, 1.824, 12.354], [6.774, 6.904, 20.283], [2.593, 1.541, 14.785], [3.288, 8.8, 18.173]]}, "structure_after_r2SCAN": {"cell_angstrom": [10.5, 10.5, 30.0], "elements": "O O Si O O O O Si O O O Si O O O Si O Si Si O O O O O O O Si O Si Si O O O Si O O Si O Si O Si O O O O Si O O Si O Si O O O O Si O O Si O O Si Si O O Si Si O Si Si O O O Hf O Hf O Hf Hf Hf Hf Hf O O O O O Hf O O O O O O O Hf O Hf O Hf O Hf O O Hf O Hf O Hf O O O Hf O O O O Hf O O O O O Hf O Hf Hf O O O Hf O Hf O O O O Hf O Hf O O O O V O O V O O Sn O V O O V O O O V O O O O O O V O O O Sn", "tags": "011101100111100111110100110110010101000001100110000011000111101100001101111222121222221211121211222122211122121111222122121211211211111122222121111111111111111111111111111", "positions_angstrom": [[8.967, 6.445, 8.243], [0.629, 8.724, 17.572], [1.098, 3.416, 12.076], [4.87, 6.933, 9.696], [9.405, 0.626, 8.129], [8.31, 6.056, 12.467], [9.101, 4.807, 10.283], [9.169, 3.607, 6.374], [5.308, 5.463, 5.416], [3.442, 7.183, 14.163], [7.81, 8.664, 12.398], [7.407, 7.247, 11.815], [3.949, 8.601, 11.706], [7.286, 8.563, 8.007], [1.901, 3.538, 7.656], [0.407, 0.431, 11.871], [8.273, 10.352, 10.335], [2.043, 4.345, 9.085], [9.602, 10.292, 9.46], [2.698, 9.553, 9.723], [4.008, 9.13, 7.496], [3.642, 4.683, 9.197], [6.119, 5.39, 7.848], [0.86, 5.498, 8.917], [3.724, 0.703, 11.47], [7.433, 0.175, 13.601], [3.455, 10.267, 8.492], [5.397, 2.653, 10.93], [2.95, 9.789, 11.305], [6.698, 5.622, 6.296], [3.082, 10.198, 5.334], [0.325, 0.473, 10.253], [2.336, 0.606, 7.668], [7.854, 10.232, 11.927], [7.866, 4.524, 5.949], [7.604, 3.555, 12.102], [9.377, 0.523, 6.502], [7.292, 7.122, 5.941], [1.704, 3.716, 6.054], [3.676, 7.601, 5.2], [1.979, 0.696, 6.073], [9.248, 7.751, 16.028], [5.844, 6.93, 12.088], [3.804, 6.419, 7.38], [4.608, 0.813, 9.014], [2.957, 8.312, 15.133], [6.275, 0.266, 11.422], [8.884, 2.026, 6.05], [8.414, 7.812, 8.918], [9.402, 3.874, 7.96], [4.685, 5.792, 8.571], [0.396, 0.261, 5.925], [1.656, 3.654, 10.558], [2.076, 3.956, 13.331], [2.661, 4.949, 5.491], [9.754, 5.168, 8.864], [0.123, 4.007, 5.692], [10.197, 4.146, 12.461], [6.02, 3.267, 12.296], [3.335, 6.084, 11.681], [7.666, 7.316, 10.239], [7.172, 8.71, 6.373], [8.79, 4.643, 11.838], [9.458, 0.142, 12.476], [8.358, 9.813, 6.004], [4.127, 9.036, 5.879], [3.829, 6.07, 5.798], [2.122, 2.226, 5.497], [4.472, 7.154, 11.244], [5.09, 1.058, 10.638], [5.762, 9.239, 5.707], [9.757, 8.707, 9.125], [4.902, 1.054, 19.145], [2.674, 5.687, 17.595], [10.174, 1.771, 18.675], [3.886, 9.768, 23.44], [0.385, 5.887, 24.92], [2.134, 1.931, 24.544], [5.772, 1.129, 20.841], [7.382, 4.524, 23.45], [5.525, 5.374, 20.537], [2.135, 7.184, 24.548], [9.125, 5.934, 22.968], [7.387, 8.332, 24.975], [9.122, 0.683, 22.957], [0.384, 8.33, 24.971], [2.233, 3.462, 17.62], [0.384, 4.521, 23.446], [0.735, 5.91, 16.896], [9.171, 9.759, 19.484], [6.745, 9.794, 21.128], [5.637, 8.654, 23.159], [0.4, 7.205, 21.066], [2.133, 5.933, 22.965], [6.869, 4.983, 18.866], [2.18, 0.663, 20.908], [7.382, 3.079, 24.973], [7.384, 9.77, 23.44], [9.131, 3.408, 23.156], [0.23, 8.621, 19.636], [9.134, 8.654, 23.156], [0.383, 9.769, 23.442], [7.379, 0.637, 24.914], [4.308, 7.298, 20.983], [9.334, 1.91, 16.758], [7.705, 2.598, 18.035], [9.13, 1.933, 24.542], [5.633, 3.407, 23.159], [0.812, 3.269, 19.541], [5.636, 5.936, 22.967], [3.743, 4.786, 21.354], [10.616, 2.981, 15.846], [9.317, 5.75, 20.79], [3.076, 4.95, 15.616], [3.886, 0.634, 24.913], [2.136, 3.404, 23.154], [0.385, 3.077, 24.966], [9.403, 0.863, 20.589], [5.632, 0.684, 22.955], [3.885, 8.328, 24.971], [7.456, 4.796, 21.317], [2.135, 8.654, 23.156], [1.622, 5.111, 19.296], [5.636, 7.183, 24.553], [8.728, 5.134, 16.865], [3.573, 5.35, 13.459], [5.632, 1.93, 24.543], [9.808, 10.564, 16.104], [0.473, 4.685, 21.346], [0.376, 0.636, 24.913], [4.15, 2.856, 18.548], [0.499, 1.99, 21.088], [2.242, 6.164, 20.87], [2.674, 2.341, 19.909], [0.416, 9.965, 21.335], [9.289, 4.072, 19.603], [7.381, 5.887, 24.93], [9.133, 7.184, 24.552], [3.881, 3.076, 24.973], [3.884, 4.52, 23.447], [2.131, 0.681, 22.96], [3.988, 10.289, 21.344], [3.884, 5.886, 24.922], [5.188, 8.786, 18.993], [9.628, 6.386, 17.198], [1.314, 8.624, 15.032], [1.583, 9.828, 12.183], [7.523, 3.539, 19.386], [5.734, 10.871, 15.717], [3.144, 0.147, 17.26], [1.995, 3.299, 15.526], [1.947, 9.842, 19.443], [3.953, 0.773, 15.883], [2.455, 7.325, 19.105], [7.902, 2.166, 15.407], [5.651, 8.386, 20.598], [9.497, 6.847, 18.967], [3.224, 7.712, 16.69], [4.484, 2.324, 16.681], [6.713, 1.244, 14.602], [7.68, 1.872, 20.638], [4.285, 5.022, 18.699], [5.233, 4.488, 12.967], [5.654, 3.244, 20.135], [3.714, 9.701, 14.955], [5.784, 2.181, 13.526], [10.467, 8.985, 16.067], [0.954, 1.857, 12.394], [6.797, 7.182, 20.446], [2.766, 1.6, 14.909], [3.32, 8.962, 18.297]]}, "run_times": ["melt and quench of 2 cells with the learned potential PET-MAD, 64 runs (171 atoms): 2,137 to 6,844 s each on 4 vCPUs (AMD EPYC, Intel Xeon).", "r²SCAN relaxation, 128 runs (171 atoms): 112 to 1,856 s each on 16 vCPUs (AMD EPYC, Intel Xeon).", "HSE06 single point, 4 runs (171 atoms): 634 to 1,281 s each on 16 vCPUs (AMD EPYC, Intel Xeon)."]}